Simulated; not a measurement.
{"formula": "W3MoTe8", "space_group": "P-6m2", "property": "piezoelectric response", "method": {"name": "r²SCAN+rVV10, from the Berry phases and stresses of strained cells, the Born charges and the vibrations at Γ, at 0 K, with the response to a field in r²SCAN", "program": "dft", "known_error": "In our tests of r²SCAN on three crystals like wurtzite, d₃₃ was 2 to 20% from the measured one, and a soft crystal's coefficients, or those whose electrons' and atoms' parts largely cancel, can be much further off."}, "notes": ["The coefficients are the independent ones of one domain, in Voigt's notation, with x along a and y in the plane of a and b. e is for a held strain, and d for a free crystal. Both change sign in the inverted crystal.", "The values leave out spin–orbit coupling.", "The remaining notes are on the crystal's structure and ground state.", "Without spin–orbit coupling, a narrow gap in r²SCAN+rVV10 of a compound of Sb, Te, Hg or Tl can be too wide as well as too narrow.", "With spin–orbit coupling a gap in r²SCAN+rVV10 is usually too narrow, so it needn't be nearer the real one than the gap without."], "caution": "Some of these results are doubtful; see the notes after them.", "structure": {"cell": {"a": 3.54, "c": 28.406}, "sites": [["W", "1a", 0, 0, 0], ["W", "2h", "1/3", "2/3", 0.2501], ["Mo", "1b", 0, 0, 0.5], ["Te", "2g", 0, 0, 0.1868], ["Te", "2g", 0, 0, 0.3134], ["Te", "2h", "1/3", "2/3", 0.0633], ["Te", "2h", "1/3", "2/3", 0.4368]], "relaxed_in": "r²SCAN+rVV10", "starting_structure": "a calculated one from the Alexandria database"}, "values": {"largest_longitudinal_e_C_per_m2": 0.05, "largest_longitudinal_d_pC_per_N": 0.4, "largest_shear_d_pC_per_N": 0.9, "size_of_hydrostatic_d_pC_per_N": 0.0, "largest_longitudinal_g_mV_m_per_N": 2.6, "largest_thickness_coupling_k2_percent": 0.0, "largest_shear_thickness_coupling_k2_percent": 0.0, "largest_clamped_film_e31f_C_per_m2": 0.06, "largest_harvesting_figure_GPa": 0.02, "e_C_per_m2": {"e22": -0.05}, "d_pC_per_N": {"d22": -0.4}, "elastic_constants_GPa": {"C11": 137, "C12": 28.3, "C13": 11.2, "C33": 44.1, "C44": 18.8}}, "ground_state": {"method": "r²SCAN+rVV10", "program": "dft", "energy_above_hull_meV_per_atom": 23, "magnetic_order": "none"}, "notes_on_the_results": {"notes": ["The longitudinal e is largest in size along the lattice's [1 −1 0], at −0.05 C/m². Of that, −0.03 comes from the electrons with the atoms held, and −0.02 from the atoms' shifts.", "A plate's most nearly longitudinal thickness vibration has a coupling k² of under 0.1%, however the plate is cut. A shear thickness vibration's k² is under 0.1% in any cut.", "In a film that its substrate holds in the plane, the transverse coefficient e₃₁,f, which is the charge on its faces for a stretch in the plane, is up to 0.06 C/m² in size, with the film's normal along the lattice's [1 −1 0]. With that normal, e₃₁,f is +0.06 C/m² for a stretch along (x, y, z) = (0.50, 0.87, 0.00), against 0.00 for one across that. Of the +0.06, +0.04 comes from the electrons with the atoms held, and +0.02 from the atoms' shifts. The harvesting figure e₃₁,f²/ε is under 0.1 GPa.", "In size, the largest longitudinal d is 0.4 pC/N, along the lattice's [1 −1 0]. The largest voltage coefficient g of a plate with electrodes on its faces, which is d over the free crystal's permittivity, both along its normal, is 2.6 mV m/N, along the lattice's [1 −1 0]. The largest shear coefficient of any cut is 0.9 pC/N in size, with the field along a, and the shear in a plane that contains the field. The crystal isn't polar, so an equal pressure on all sides gives no polarisation.", "No total e here reaches 0.1 C/m², and two programs' values can differ by 0.02 C/m², so e and the figures that follow from it are rough.", "The lowest vibration at Γ, at 15 cm⁻¹, is too near zero to tell whether the crystal would distort."]}, "run_times": {"this_property": ["r²SCAN+rVV10 finite-difference Γ-point phonons with their ground state (12 atoms, 162 k-points): 2.6 min on 16 vCPUs (AMD EPYC).", "r²SCAN DFPT permittivity and Born charges with their ground state (12 atoms, 162 k-points, further k-points of its own for the field's response): 64 s on 16 vCPUs (AMD EPYC).", "r²SCAN+rVV10 single point with Berry-phase polarisation, 3 runs (12 atoms, 338 k-points): 28 to 40 s each on 4 vCPUs (AMD EPYC), summing to 1.8 min.", "r²SCAN+rVV10 single point with Berry-phase polarisation, 2 runs (12 atoms, 338 k-points): 26 to 27 s each on 16 vCPUs (AMD EPYC).", "Together these used 80 vCPU-minutes."]}}